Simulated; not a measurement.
{"formula": "BaCa2Zn6", "space_group": "P6/mmm", "property": "optical response and colour of a metal", "method": {"name": "r²SCAN", "program": "dft", "known_error": "In our tests on 21 metals, its reflectance near 633 nm missed the measured one by 4 percentage points in the median, but by 19 to 28 in copper, TiN and AuAl₂, and in an earlier test by 38 in VN."}, "notes": ["The spectrum is that of independent particles, without local fields or spin–orbit coupling. The free electrons' damping isn't calculated, but taken as 0.1 eV. The transitions between bands are smeared by 0.1 eV, and their lifetimes, which would smooth peaks and dips, are left out.", "A reflectance is a flat surface's at normal incidence, and the colour is that of its mirror reflection in daylight. They and ε are means over polarisations. The film is free-standing and has that mean ε, and the sunlight is AM1.5G. The sphere is far smaller than the wavelength, and a value for a range is a mean over photon energy. The dip is the lowest clear local minimum from 390 to 750 nm, and its place is only rough.", "The lowest plasmon is taken as the first energy at which ε₁ rises through zero with an ε₂ under 2, or under 5 if that zero is sharp. The strongest peak of energy loss can lie far higher. Over 8 eV ε₁ often grazes zero, so the plasmon can be many eV wide, and another zero could have counted. Its energy hasn't been tested against measurement."], "values": {"unscreened_plasma_energy_of_free_electrons_eV": 4.9, "least_unscreened_plasma_energy_over_polarisations_eV": 4.72, "polarisation_of_plasmon_and_onset": "along c", "lowest_plasmon_eV": 10.27, "interband_onset_eV": null, "reflectance_percent": {"450 nm": 64, "550 nm": 69, "633 nm": 75, "650 nm": 76}, "permittivity_at_633_nm": {"ε1": -14, "ε2": 7.7}, "dip_in_reflectance": {"wavelength_nm": 390, "reflectance_percent": 31}, "interband_ε2": {"0.5 eV": 89, "0.75 eV": 43, "1 eV": 29, "1.25 eV": 22, "1.5 eV": 17, "2 eV": 6.8, "3 eV": 3.4, "5 eV": 3.6}, "plasmonic_quality_−ε1/ε2_at_633_nm": 1.8, "colour_CIELAB": {"L*": 87, "a*": 1, "b*": 6, "C*": 6}, "sunlight_absorbed_by_an_opaque_piece_percent": 26, "daylight_through_a_10_nm_film_percent": 48, "width_of_hyperbolic_range_eV": 0.0, "absorption_of_a_small_sphere_in_water_um2_per_um3": {"400 to 700 nm": 42, "700 to 1350 nm": 3.9}, "mean_interband_ε2_from_800_to_2500_nm": 35}, "structure": {"cell": {"a": 7.798, "c": 4.07}, "sites": [["Ba", "1a", 0, 0, 0], ["Ca", "2c", "1/3", "2/3", 0], ["Zn", "6k", 0.3407, 0, 0.5]], "relaxed_in": "r²SCAN", "starting_structure": "a calculated one from the Alexandria database"}, "ground_state": {"method": "r²SCAN", "program": "dft", "energy_above_hull_meV_per_atom": 58, "magnetic_order": "none"}, "notes_on_the_results": {"notes": ["The free electrons' plasma energy is 4.90 eV (4.7 across c and 5.2 along c). The plasmon is given for light polarised along c, where the crystal conducts best. That polarisation's ε₁ first rises through zero at 4.51 eV, but with an ε₂ of 4.3 that is too damped to count as a plasmon. With such a loss a zero counts only if its width is under a fifth of its energy, and this one's width is 2.94 eV. The lowest zero that is sharp, or has little loss, is the plasmon at 10.27 eV.", "Up to 8 eV, the mean ε₂ of the transitions between bands has a local peak of 6.2 at 4.2 eV. For light polarised along c, the ε₂ of the transitions between bands is already over 1 at 0.3 eV, the lowest energy that is looked at, so no onset is given. A clear window, in which it stays under 1 just above the plasmon, is looked for only where the plasmon lies under 5 eV.", "At 633 nm, by axis, ε is −18 + 9.3i across c and −5.3 + 4.6i along c. Depending on the polarisation, it reflects 82% across c and 62% along c, a contrast of 19 points by the unrounded values.", "Between 0.5 and 5 eV, a small sphere of it in water absorbs with its most prominent peak at 2.92 eV, where its cross-section for each volume is 115 μm² per μm³ and ε is −3.4 + 2.1i for the polarisation that absorbs most. The sphere's plasmon needs ε₁ near −3.5 and a small ε₂.", "From 4.51 eV to 4.74 eV, ε₁ is negative for one polarisation and positive for another, and that is the widest of several such stretches. But to count as hyperbolic it has to be larger in size than ε₂ in both, and no such range is 0.05 eV wide. Within that stretch it comes nearest at 4.64 eV, where ε is −3.8 + 4.8i across c and 0.36 + 4.8i along c."]}, "run_times": {"this_property": ["r²SCAN single point with independent-particle optics (9 atoms, 396 k-points, 129 bands, k·p interpolation between the k-points): 2.4 min on 4 vCPUs (Intel Xeon)."]}}